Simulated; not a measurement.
{"material": "amorphous Mg₀.₆P₀.₄O₁.₆ on GaN", "family": "amorphous insulators on GaN and silicon carbide", "design": {"channel": "GaN", "host": "Mg", "guest": "P", "share": 0.4, "nitrogen": 0}, "what": "one periodic stack of amorphous Mg₀.₆P₀.₄O₁.₆ and GaN(0001), with two interfaces", "formula": "Ga120Mg30H18N120O89P20", "method": "Quenched from the melt with the learned potential PET-MAD, and partly relaxed in r²SCAN with the channel's inner planes held. The barriers use this stack's line-up, HSE06 edges for the channel, and dielectric-dependent PBE0 edges for the vibrating glass. The channel is two mirrored halves, whose backs are capped with hydrogen and face each other across a gap.", "check_against_measurements": {"summary": "Barriers for holes were compared with 18 photoemission values from three groups, mostly of simple oxides on GaN. A change of insulator within one group's values was 0.63 eV off, against 1.03 eV for predicting no change, but among the metal oxides alone it was hardly better than predicting no change. Barriers for electrons failed the same check (1.6 eV off, no better than no change), and oxynitrides, the interface's own dipole and the other properties are unchecked.", "properties": {"barrier for holes": {"bar": "missed, with an error in a change of 0.63 eV, where 0.5 was allowed and predicting no change gives 1.03", "least_change_taken_as_resolved": "0.65 eV"}}, "failed": {"barrier for electrons": "an error in a change of 1.63 eV, against a bar of 0.50 and 1.60 for predicting no change"}}, "known_limit": "Against 12 measured cases on GaN and SiC, ten of this method's conduction edges were within about 0.8 eV, as often high as low. MgO's was about 3 eV too low, and that of an oxide of Al and Ti 1.5 eV too high. So a change in the barrier for electrons between insulators was no better than predicting none.", "caveats": ["By our own rule, a cell is partly crystallised if its cations' strongest Bragg peak is over half a perfect crystal's. Glassy ones have 0.15 to 0.4 of it, and some lie between.", "The hybrid's gaps of these glasses can miss those of real films by about 2 eV either way. Silica's is 9.9 eV against a measured 8.9 (Afanas'ev and Stesmans, 2000), and MgO's barriers on GaN are 2.3 eV for holes and 0.1 for electrons, against a measured 1.2 and 2.8 (Supardan and colleagues, 2019)."], "why_null": "On GaN, this method put the conduction edge about 3 eV too low for MgO, and 1.5 eV too high for an oxide of Al and Ti, so it gives no barrier for electrons for insulators like those.", "against_photoemission": "This very pair wasn't compared. In the check's MgO on GaN, the insulator's conduction edge over the channel's valence edge is 2.91 eV below one group's measured value, and the barrier for holes is 1.12 eV above one group's measured value. This design may miss by another amount.", "quench_ps": 13.8, "partly_crystallised": false, "strongest_bragg_peak_of_the_cations": 0.245, "barriers_ev": {"electrons": null, "holes": 1.131}, "r2scan_gap_at_one_k_point_ev": 1.56, "largest_force_left_ev_angstrom": 0.051, "structure_from_learned_potential": {"lattice_angstrom": [[9.567, 5.524, 0.0], [-9.567, 5.524, 0.0], [0.0, 0.0, 48.475]], "sites_fractional": [["Ga", 0.9934, 0.4973, 0.5789], ["Ga", 0.164, 0.8284, 0.5808], ["Ga", 1.0, 0.9993, 0.5779], ["Ga", 0.1649, 0.3463, 0.5821], ["Ga", 0.3339, 0.6675, 0.5767], ["Ga", 0.3228, 0.1625, 0.5797], ["Ga", 0.4966, 0.5033, 0.5783], ["Ga", 0.6627, 0.8305, 0.5796], ["Ga", 0.4964, 0.0013, 0.578], ["Ga", 0.6621, 0.3277, 0.5763], ["Ga", 0.8307, 0.6665, 0.5782], ["Ga", 0.828, 0.1653, 0.5777], ["N", 0.1647, 0.6639, 0.5657], ["N", 0.329, 0.9999, 0.5663], ["N", 0.1629, 0.1739, 0.5671], ["N", 0.3324, 0.5012, 0.5644], ["N", 0.5005, 0.8376, 0.5656], ["N", 0.4932, 0.3313, 0.5678], ["N", 0.6635, 0.6666, 0.5653], ["N", 0.8303, 0.9968, 0.5671], ["N", 0.6616, 0.1633, 0.5638], ["N", 0.8263, 0.4964, 0.5648], ["N", 0.0005, 0.8332, 0.5653], ["N", 0.9948, 0.3305, 0.5659], ["Ga", 0.1662, 0.6665, 0.5254], ["Ga", 0.3322, 0.9996, 0.5256], ["Ga", 0.1663, 0.1688, 0.526], ["Ga", 0.3326, 0.4995, 0.5248], ["Ga", 0.5005, 0.8341, 0.5251], ["Ga", 0.4986, 0.3331, 0.5256], ["Ga", 0.6665, 0.6668, 0.5252], ["Ga", 0.8328, 0.9991, 0.5256], ["Ga", 0.6662, 0.166, 0.5242], ["Ga", 0.8333, 0.5, 0.5249], ["Ga", 0.0006, 0.8331, 0.5253], ["Ga", 0.0003, 0.3334, 0.5256], ["N", 0.0, 0.5, 0.512], ["N", 0.1667, 0.8333, 0.512], ["N", 0.0, 0.0, 0.512], ["N", 0.1667, 0.3333, 0.512], ["N", 0.3333, 0.6667, 0.512], ["N", 0.3333, 0.1667, 0.512], ["N", 0.5, 0.5, 0.512], ["N", 0.6667, 0.8333, 0.512], ["N", 0.5, 0.0, 0.512], ["N", 0.6667, 0.3333, 0.512], ["N", 0.8333, 0.6667, 0.512], ["N", 0.8333, 0.1667, 0.512], ["Ga", 0.0, 0.5, 0.4716], ["Ga", 0.1667, 0.8333, 0.4716], ["Ga", 0.0, 0.0, 0.4716], ["Ga", 0.1667, 0.3333, 0.4716], ["Ga", 0.3333, 0.6667, 0.4716], ["Ga", 0.3333, 0.1667, 0.4716], ["Ga", 0.5, 0.5, 0.4716], ["Ga", 0.6667, 0.8333, 0.4716], ["Ga", 0.5, 0.0, 0.4716], ["Ga", 0.6667, 0.3333, 0.4716], ["Ga", 0.8333, 0.6667, 0.4716], ["Ga", 0.8333, 0.1667, 0.4716], ["N", 0.1667, 0.6667, 0.4584], ["N", 0.3333, 1.0, 0.4584], ["N", 0.1667, 0.1667, 0.4584], ["N", 0.3333, 0.5, 0.4584], ["N", 0.5, 0.8333, 0.4584], ["N", 0.5, 0.3333, 0.4584], ["N", 0.6667, 0.6667, 0.4584], ["N", 0.8333, 1.0, 0.4584], ["N", 0.6667, 0.1667, 0.4584], ["N", 0.8333, 0.5, 0.4584], ["N", 0.0, 0.8333, 0.4584], ["N", 1.0, 0.3333, 0.4584], ["Ga", 0.1667, 0.6667, 0.4181], ["Ga", 0.3333, 1.0, 0.4181], ["Ga", 0.1667, 0.1667, 0.4181], ["Ga", 0.3333, 0.5, 0.4181], ["Ga", 0.5, 0.8333, 0.4181], ["Ga", 0.5, 0.3333, 0.4181], ["Ga", 0.6667, 0.6667, 0.4181], ["Ga", 0.8333, 1.0, 0.4181], ["Ga", 0.6667, 0.1667, 0.4181], ["Ga", 0.8333, 0.5, 0.4181], ["Ga", 0.0, 0.8333, 0.4181], ["Ga", 1.0, 0.3333, 0.4181], ["N", 0.0, 0.5, 0.4049], ["N", 0.1667, 0.8333, 0.4049], ["N", 0.0, 0.0, 0.4049], ["N", 0.1667, 0.3333, 0.4049], ["N", 0.3333, 0.6667, 0.4049], ["N", 0.3333, 0.1667, 0.4049], ["N", 0.5, 0.5, 0.4049], ["N", 0.6667, 0.8333, 0.4049], ["N", 0.5, 0.0, 0.4049], ["N", 0.6667, 0.3333, 0.4049], ["N", 0.8333, 0.6667, 0.4049], ["N", 0.8333, 0.1667, 0.4049], ["Ga", 0.0, 0.5, 0.3645], ["Ga", 0.1667, 0.8333, 0.3645], ["Ga", 0.0, 0.0, 0.3645], ["Ga", 0.1667, 0.3333, 0.3645], ["Ga", 0.3333, 0.6667, 0.3645], ["Ga", 0.3333, 0.1667, 0.3645], ["Ga", 0.5, 0.5, 0.3645], ["Ga", 0.6667, 0.8333, 0.3645], ["Ga", 0.5, 0.0, 0.3645], ["Ga", 0.6667, 0.3333, 0.3645], ["Ga", 0.8333, 0.6667, 0.3645], ["Ga", 0.8333, 0.1667, 0.3645], ["N", 0.1667, 0.6667, 0.3513], ["N", 0.3333, 1.0, 0.3513], ["N", 0.1667, 0.1667, 0.3513], ["N", 0.3333, 0.5, 0.3513], ["N", 0.5, 0.8333, 0.3513], ["N", 0.5, 0.3333, 0.3513], ["N", 0.6667, 0.6667, 0.3513], ["N", 0.8333, 1.0, 0.3513], ["N", 0.6667, 0.1667, 0.3513], ["N", 0.8333, 0.5, 0.3513], ["N", 0.0, 0.8333, 0.3513], ["N", 1.0, 0.3333, 0.3513], ["H", 0.3333, 1.0, 0.3302], ["H", 0.1667, 0.1667, 0.3302], ["H", 0.3333, 0.5, 0.3302], ["H", 0.5, 0.8333, 0.3302], ["H", 0.6667, 0.6667, 0.3302], ["H", 0.6667, 0.1667, 0.3302], ["H", 0.8333, 0.5, 0.3302], ["H", 0.0, 0.8333, 0.3302], ["H", 1.0, 0.3333, 0.3302], ["Ga", 0.0062, 0.5049, 0.0015], ["Ga", 0.1701, 0.8343, 0.9979], ["Ga", 0.0057, 0.0032, 0.0025], ["Ga", 0.1753, 0.3438, 0.9994], ["Ga", 0.3392, 0.6728, 0.0015], ["Ga", 0.3365, 0.1678, 0.9971], ["Ga", 0.5035, 0.5052, 0.0008], ["Ga", 0.6726, 0.8374, 0.0001], ["Ga", 0.5048, 0.0095, 0.9996], ["Ga", 0.6735, 0.3351, 0.0002], ["Ga", 0.8389, 0.6718, 0.0026], ["Ga", 0.8391, 0.1719, 0.0016], ["N", 0.1715, 0.6698, 0.0133], ["N", 0.3335, 0.0033, 0.0126], ["N", 0.1731, 0.1744, 0.0116], ["N", 0.3386, 0.5056, 0.0144], ["N", 0.507, 0.8407, 0.0123], ["N", 0.5044, 0.3357, 0.0109], ["N", 0.6694, 0.6698, 0.0137], ["N", 0.8374, 0.0046, 0.0135], ["N", 0.6724, 0.171, 0.0142], ["N", 0.8371, 0.5035, 0.0134], ["N", 0.0075, 0.8367, 0.0143], ["N", 0.0079, 0.338, 0.0136], ["Ga", 0.1673, 0.6677, 0.0537], ["Ga", 0.3327, 0.0003, 0.0528], ["Ga", 0.1686, 0.1685, 0.053], ["Ga", 0.3336, 0.5005, 0.0541], ["Ga", 0.5013, 0.8349, 0.0533], ["Ga", 0.5002, 0.3329, 0.0528], ["Ga", 0.6667, 0.6671, 0.054], ["Ga", 0.8335, 0.0005, 0.0539], ["Ga", 0.6669, 0.1668, 0.054], ["Ga", 0.8336, 0.5001, 0.0539], ["Ga", 0.0021, 0.8337, 0.0541], ["Ga", 0.0016, 0.334, 0.0538], ["N", 0.0, 0.5, 0.0668], ["N", 0.1667, 0.8333, 0.0668], ["N", 0.0, 0.0, 0.0668], ["N", 0.1667, 0.3333, 0.0668], ["N", 0.3333, 0.6667, 0.0668], ["N", 0.3333, 0.1667, 0.0668], ["N", 0.5, 0.5, 0.0668], ["N", 0.6667, 0.8333, 0.0668], ["N", 0.5, 0.0, 0.0668], ["N", 0.6667, 0.3333, 0.0668], ["N", 0.8333, 0.6667, 0.0668], ["N", 0.8333, 0.1667, 0.0668], ["Ga", 0.0, 0.5, 0.1072], ["Ga", 0.1667, 0.8333, 0.1072], ["Ga", 0.0, 0.0, 0.1072], ["Ga", 0.1667, 0.3333, 0.1072], ["Ga", 0.3333, 0.6667, 0.1072], ["Ga", 0.3333, 0.1667, 0.1072], ["Ga", 0.5, 0.5, 0.1072], ["Ga", 0.6667, 0.8333, 0.1072], ["Ga", 0.5, 0.0, 0.1072], ["Ga", 0.6667, 0.3333, 0.1072], ["Ga", 0.8333, 0.6667, 0.1072], ["Ga", 0.8333, 0.1667, 0.1072], ["N", 0.1667, 0.6667, 0.1204], ["N", 0.3333, 1.0, 0.1204], ["N", 0.1667, 0.1667, 0.1204], ["N", 0.3333, 0.5, 0.1204], ["N", 0.5, 0.8333, 0.1204], ["N", 0.5, 0.3333, 0.1204], ["N", 0.6667, 0.6667, 0.1204], ["N", 0.8333, 1.0, 0.1204], ["N", 0.6667, 0.1667, 0.1204], ["N", 0.8333, 0.5, 0.1204], ["N", 0.0, 0.8333, 0.1204], ["N", 1.0, 0.3333, 0.1204], ["Ga", 0.1667, 0.6667, 0.1607], ["Ga", 0.3333, 1.0, 0.1607], ["Ga", 0.1667, 0.1667, 0.1607], ["Ga", 0.3333, 0.5, 0.1607], ["Ga", 0.5, 0.8333, 0.1607], ["Ga", 0.5, 0.3333, 0.1607], ["Ga", 0.6667, 0.6667, 0.1607], ["Ga", 0.8333, 1.0, 0.1607], ["Ga", 0.6667, 0.1667, 0.1607], ["Ga", 0.8333, 0.5, 0.1607], ["Ga", 0.0, 0.8333, 0.1607], ["Ga", 1.0, 0.3333, 0.1607], ["N", 0.0, 0.5, 0.1739], ["N", 0.1667, 0.8333, 0.1739], ["N", 0.0, 0.0, 0.1739], ["N", 0.1667, 0.3333, 0.1739], ["N", 0.3333, 0.6667, 0.1739], ["N", 0.3333, 0.1667, 0.1739], ["N", 0.5, 0.5, 0.1739], ["N", 0.6667, 0.8333, 0.1739], ["N", 0.5, 0.0, 0.1739], ["N", 0.6667, 0.3333, 0.1739], ["N", 0.8333, 0.6667, 0.1739], ["N", 0.8333, 0.1667, 0.1739], ["Ga", 0.0, 0.5, 0.2143], ["Ga", 0.1667, 0.8333, 0.2143], ["Ga", 0.0, 0.0, 0.2143], ["Ga", 0.1667, 0.3333, 0.2143], ["Ga", 0.3333, 0.6667, 0.2143], ["Ga", 0.3333, 0.1667, 0.2143], ["Ga", 0.5, 0.5, 0.2143], ["Ga", 0.6667, 0.8333, 0.2143], ["Ga", 0.5, 0.0, 0.2143], ["Ga", 0.6667, 0.3333, 0.2143], ["Ga", 0.8333, 0.6667, 0.2143], ["Ga", 0.8333, 0.1667, 0.2143], ["N", 0.1667, 0.6667, 0.2275], ["N", 0.3333, 1.0, 0.2275], ["N", 0.1667, 0.1667, 0.2275], ["N", 0.3333, 0.5, 0.2275], ["N", 0.5, 0.8333, 0.2275], ["N", 0.5, 0.3333, 0.2275], ["N", 0.6667, 0.6667, 0.2275], ["N", 0.8333, 1.0, 0.2275], ["N", 0.6667, 0.1667, 0.2275], ["N", 0.8333, 0.5, 0.2275], ["N", 0.0, 0.8333, 0.2275], ["N", 1.0, 0.3333, 0.2275], ["H", 0.3333, 1.0, 0.2486], ["H", 0.1667, 0.1667, 0.2486], ["H", 0.3333, 0.5, 0.2486], ["H", 0.5, 0.8333, 0.2486], ["H", 0.6667, 0.6667, 0.2486], ["H", 0.6667, 0.1667, 0.2486], ["H", 0.8333, 0.5, 0.2486], ["H", 0.0, 0.8333, 0.2486], ["H", 1.0, 0.3333, 0.2486], ["O", 0.0316, 0.6874, 0.9005], ["P", 0.2328, 0.7168, 0.6876], ["O", 0.5528, 0.0051, 0.7713], ["O", 0.6842, 0.0663, 0.8749], ["O", 0.8475, 0.3332, 0.9213], ["O", 0.0181, 0.9838, 0.6167], ["O", 0.5578, 0.7959, 0.7927], ["Mg", 0.327, 0.9687, 0.6439], ["O", 0.2925, 0.1656, 0.8241], ["O", 0.424, 0.1354, 0.6745], ["P", 0.3547, 0.5338, 0.9516], ["Mg", 0.3308, 0.1883, 0.7462], ["Mg", 0.6021, 0.1568, 0.9321], ["O", 0.2778, 0.5406, 0.7678], ["O", 0.477, 0.5179, 0.7887], ["O", 0.7789, 0.2949, 0.712], ["Mg", 0.2759, 0.6909, 0.7947], ["O", 0.9817, 0.4787, 0.9631], ["O", 0.527, 0.2585, 0.8012], ["O", 0.3287, 0.8033, 0.7569], ["P", 0.9178, 0.9544, 0.7897], ["Mg", 0.9318, 0.4849, 0.6937], ["Mg", 0.9927, 0.7982, 0.6346], ["Mg", 0.1616, 0.5707, 0.6321], ["O", 0.4611, 0.6419, 0.6591], ["O", 0.4787, 0.1252, 0.8457], ["O", 0.8556, 0.2106, 0.9635], ["Mg", 0.591, 0.1522, 0.697], ["O", 0.7769, 0.5788, 0.8074], ["Mg", 0.5665, 0.3757, 0.8856], ["O", 0.625, 0.7928, 0.6181], ["O", 0.7563, 0.6976, 0.7555], ["O", 0.6519, 0.5982, 0.6919], ["O", 0.1455, 0.9758, 0.6571], ["O", 0.1726, 0.8221, 0.618], ["O", 0.0769, 0.638, 0.7862], ["P", 0.5806, 0.9291, 0.8881], ["Mg", 0.8508, 0.1889, 0.7975], ["P", 0.3807, 0.223, 0.6925], ["O", 0.1332, 0.3272, 0.832], ["Mg", 0.1871, 0.2331, 0.805], ["P", 0.1445, 0.0807, 0.636], ["Mg", 0.9434, 0.7063, 0.7827], ["O", 0.5013, 0.0357, 0.9633], ["O", 0.2425, 0.1229, 0.7084], ["O", 0.4553, 0.5157, 0.737], ["P", 0.0344, 0.7405, 0.8702], ["Mg", 0.08, 0.9098, 0.6985], ["O", 0.7194, 0.8432, 0.9618], ["Mg", 0.9972, 0.5249, 0.8191], ["Mg", 0.9218, 0.4582, 0.8871], ["O", 0.6445, 0.8356, 0.8957], ["Mg", 0.0723, 0.8301, 0.9301], ["O", 0.8854, 0.8398, 0.9232], ["O", 0.2561, 0.2291, 0.9119], ["O", 0.2807, 0.3123, 0.7669], ["O", 0.3659, 0.6848, 0.6158], ["O", 0.6674, 0.8172, 0.7229], ["Mg", 0.3673, 0.9201, 0.8488], ["P", 0.8514, 0.8395, 0.9536], ["Mg", 0.6505, 0.5038, 0.7312], ["O", 0.4863, 0.997, 0.7223], ["O", 0.1545, 0.7708, 0.7057], ["O", 0.3591, 0.5392, 0.92], ["O", 0.286, 0.1373, 0.619], ["O", 0.1804, 0.8378, 0.8605], ["P", 0.5521, 0.9262, 0.799], ["O", 0.0811, 0.416, 0.8761], ["Mg", 0.7365, 0.5325, 0.8477], ["O", 0.8514, 0.5957, 0.7123], ["O", 0.3568, 0.6684, 0.9624], ["O", 0.7739, 0.1389, 0.6148], ["P", 0.4887, 0.6676, 0.6287], ["O", 0.3277, 0.188, 0.959], ["Mg", 0.8128, 0.4879, 0.6287], ["O", 0.6732, 0.042, 0.8151], ["O", 0.9273, 0.8861, 0.7224], ["P", 0.6593, 0.1592, 0.6282], ["P", 0.4211, 0.9588, 0.7506], ["Mg", 0.1792, 0.623, 0.7431], ["O", 0.4821, 0.5276, 0.9629], ["O", 0.8461, 0.7045, 0.9647], ["O", 0.4075, 0.8757, 0.8126], ["O", 0.9831, 0.1101, 0.7976], ["O", 0.2609, 0.0044, 0.9218], ["O", 0.1756, 0.8112, 0.9611], ["Mg", 0.6932, 0.2084, 0.848], ["P", 0.7965, 0.6208, 0.685], ["O", 0.4781, 0.5279, 0.617], ["P", 0.4482, 0.2284, 0.8285], ["O", 0.0256, 0.914, 0.7818], ["O", 0.8343, 0.3348, 0.8178], ["O", 0.7332, 0.3752, 0.8721], ["O", 0.327, 0.8215, 0.6663], ["Mg", 0.6604, 0.6806, 0.7948], ["O", 0.1141, 0.5827, 0.6717], ["O", 0.4928, 0.2874, 0.7167], ["O", 0.9851, 0.97, 0.9646], ["O", 0.3205, 0.488, 0.8654], ["O", 0.8501, 0.2523, 0.7605], ["O", 0.3068, 0.6613, 0.7068], ["O", 0.3773, 0.339, 0.6766], ["O", 0.5109, 0.0396, 0.6177], ["O", 0.9394, 0.8027, 0.8678], ["O", 0.2166, 0.4029, 0.9613], ["Mg", 0.7179, 0.3877, 0.794], ["O", 0.9933, 0.4707, 0.7323], ["O", 0.9039, 0.7603, 0.6718], ["O", 0.8284, 0.9481, 0.7625], ["O", 0.9627, 0.5997, 0.8537], ["O", 0.4547, 0.8277, 0.8701], ["O", 0.1313, 0.1953, 0.6485], ["O", 0.1928, 0.575, 0.8331], ["O", 0.8156, 0.8562, 0.8106], ["Mg", 0.7815, 0.7748, 0.8888], ["P", 0.7932, 0.8344, 0.7383], ["P", 0.1829, 0.4537, 0.8504], ["O", 0.6694, 0.2984, 0.6159], ["Mg", 0.5028, 0.6589, 0.7032], ["Mg", 0.2178, 0.3716, 0.8996], ["P", 0.3279, 0.1626, 0.9274], ["O", 0.7151, 0.3312, 0.9619], ["O", 0.9811, 0.5, 0.6159], ["Mg", 0.3559, 0.8914, 0.9413], ["P", 0.8577, 0.3434, 0.9523], ["O", 0.3483, 0.0376, 0.7591], ["O", 0.1883, 0.4131, 0.6171], ["O", 0.5107, 0.3637, 0.846], ["P", 0.375, 0.4775, 0.7649], ["O", 0.7556, 0.4148, 0.7542], ["O", 0.8305, 0.6582, 0.615], ["O", 0.671, 0.1648, 0.6587], ["O", 0.4838, 0.2348, 0.9171], ["Mg", 0.3021, 0.3812, 0.6444], ["O", 0.6366, 0.5846, 0.8799], ["Mg", 0.4882, 0.6394, 0.8835], ["O", 0.5207, 0.9636, 0.9142], ["O", 0.7922, 0.5003, 0.667], ["P", 0.8438, 0.354, 0.7409]]}, "structure_after_r2scan": {"lattice_angstrom": [[9.567, 5.524, 0.0], [-9.567, 5.524, 0.0], [0.0, 0.0, 48.475]], "sites_fractional": [["Ga", 0.9954, 0.4955, 0.5788], ["Ga", 0.1638, 0.8267, 0.5804], ["Ga", 0.9981, 0.9953, 0.5782], ["Ga", 0.1641, 0.3388, 0.5814], ["Ga", 0.3319, 0.6637, 0.5774], ["Ga", 0.3205, 0.1601, 0.5805], ["Ga", 0.4958, 0.4995, 0.5783], ["Ga", 0.6601, 0.8262, 0.5801], ["Ga", 0.495, 0.9988, 0.5783], ["Ga", 0.6616, 0.3244, 0.5767], ["Ga", 0.8302, 0.6628, 0.5784], ["Ga", 0.8271, 0.162, 0.5779], ["N", 0.1651, 0.6623, 0.5655], ["N", 0.329, 0.9996, 0.5664], ["N", 0.161, 0.168, 0.5665], ["N", 0.3315, 0.4984, 0.5644], ["N", 0.4984, 0.8343, 0.566], ["N", 0.4925, 0.3277, 0.5679], ["N", 0.663, 0.6639, 0.5654], ["N", 0.8283, 0.9929, 0.5672], ["N", 0.6608, 0.1603, 0.5638], ["N", 0.8265, 0.4929, 0.5649], ["N", 0.9989, 0.8302, 0.5652], ["N", 0.9944, 0.3272, 0.5658], ["Ga", 0.1664, 0.6664, 0.5254], ["Ga", 0.3324, 1.0, 0.5258], ["Ga", 0.166, 0.1678, 0.526], ["Ga", 0.3325, 0.4994, 0.525], ["Ga", 0.5001, 0.8337, 0.5254], ["Ga", 0.4984, 0.3325, 0.5259], ["Ga", 0.6665, 0.6666, 0.5254], ["Ga", 0.8326, 0.9986, 0.5258], ["Ga", 0.666, 0.1657, 0.5244], ["Ga", 0.8331, 0.4996, 0.5251], ["Ga", 0.0003, 0.8328, 0.5254], ["Ga", 0.0001, 0.3329, 0.5257], ["N", 0.0, 0.5, 0.512], ["N", 0.1667, 0.8333, 0.512], ["N", 0.0, 0.0, 0.512], ["N", 0.1667, 0.3333, 0.512], ["N", 0.3333, 0.6667, 0.512], ["N", 0.3333, 0.1667, 0.512], ["N", 0.5, 0.5, 0.512], ["N", 0.6667, 0.8333, 0.512], ["N", 0.5, 0.0, 0.512], ["N", 0.6667, 0.3333, 0.512], ["N", 0.8333, 0.6667, 0.512], ["N", 0.8333, 0.1667, 0.512], ["Ga", 0.0, 0.5, 0.4716], ["Ga", 0.1667, 0.8333, 0.4716], ["Ga", 0.0, 0.0, 0.4716], ["Ga", 0.1667, 0.3333, 0.4716], ["Ga", 0.3333, 0.6667, 0.4716], ["Ga", 0.3333, 0.1667, 0.4716], ["Ga", 0.5, 0.5, 0.4716], ["Ga", 0.6667, 0.8333, 0.4716], ["Ga", 0.5, 0.0, 0.4716], ["Ga", 0.6667, 0.3333, 0.4716], ["Ga", 0.8333, 0.6667, 0.4716], ["Ga", 0.8333, 0.1667, 0.4716], ["N", 0.1667, 0.6667, 0.4584], ["N", 0.3333, 1.0, 0.4584], ["N", 0.1667, 0.1667, 0.4584], ["N", 0.3333, 0.5, 0.4584], ["N", 0.5, 0.8333, 0.4584], ["N", 0.5, 0.3333, 0.4584], ["N", 0.6667, 0.6667, 0.4584], ["N", 0.8333, 1.0, 0.4584], ["N", 0.6667, 0.1667, 0.4584], ["N", 0.8333, 0.5, 0.4584], ["N", 0.0, 0.8333, 0.4584], ["N", 1.0, 0.3333, 0.4584], ["Ga", 0.1667, 0.6667, 0.4181], ["Ga", 0.3333, 1.0, 0.4181], ["Ga", 0.1667, 0.1667, 0.4181], ["Ga", 0.3333, 0.5, 0.4181], ["Ga", 0.5, 0.8333, 0.4181], ["Ga", 0.5, 0.3333, 0.4181], ["Ga", 0.6667, 0.6667, 0.4181], ["Ga", 0.8333, 1.0, 0.4181], ["Ga", 0.6667, 0.1667, 0.4181], ["Ga", 0.8333, 0.5, 0.4181], ["Ga", 0.0, 0.8333, 0.4181], ["Ga", 1.0, 0.3333, 0.4181], ["N", 0.0, 0.5, 0.4049], ["N", 0.1667, 0.8333, 0.4049], ["N", 0.0, 0.0, 0.4049], ["N", 0.1667, 0.3333, 0.4049], ["N", 0.3333, 0.6667, 0.4049], ["N", 0.3333, 0.1667, 0.4049], ["N", 0.5, 0.5, 0.4049], ["N", 0.6667, 0.8333, 0.4049], ["N", 0.5, 0.0, 0.4049], ["N", 0.6667, 0.3333, 0.4049], ["N", 0.8333, 0.6667, 0.4049], ["N", 0.8333, 0.1667, 0.4049], ["Ga", 0.0, 0.5, 0.3645], ["Ga", 0.1667, 0.8333, 0.3645], ["Ga", 0.0, 0.0, 0.3645], ["Ga", 0.1667, 0.3333, 0.3645], ["Ga", 0.3333, 0.6667, 0.3645], ["Ga", 0.3333, 0.1667, 0.3645], ["Ga", 0.5, 0.5, 0.3645], ["Ga", 0.6667, 0.8333, 0.3645], ["Ga", 0.5, 0.0, 0.3645], ["Ga", 0.6667, 0.3333, 0.3645], ["Ga", 0.8333, 0.6667, 0.3645], ["Ga", 0.8333, 0.1667, 0.3645], ["N", 0.1667, 0.6667, 0.3513], ["N", 0.3333, 1.0, 0.3513], ["N", 0.1667, 0.1667, 0.3513], ["N", 0.3333, 0.5, 0.3513], ["N", 0.5, 0.8333, 0.3513], ["N", 0.5, 0.3333, 0.3513], ["N", 0.6667, 0.6667, 0.3513], ["N", 0.8333, 1.0, 0.3513], ["N", 0.6667, 0.1667, 0.3513], ["N", 0.8333, 0.5, 0.3513], ["N", 0.0, 0.8333, 0.3513], ["N", 1.0, 0.3333, 0.3513], ["H", 0.3333, 1.0, 0.3302], ["H", 0.1667, 0.1667, 0.3302], ["H", 0.3333, 0.5, 0.3302], ["H", 0.5, 0.8333, 0.3302], ["H", 0.6667, 0.6667, 0.3302], ["H", 0.6667, 0.1667, 0.3302], ["H", 0.8333, 0.5, 0.3302], ["H", 0.0, 0.8333, 0.3302], ["H", 1.0, 0.3333, 0.3302], ["Ga", 0.0055, 0.5038, 0.0009], ["Ga", 0.1694, 0.8333, 0.9976], ["Ga", 0.0049, 0.0024, 0.0019], ["Ga", 0.1744, 0.3423, 0.9994], ["Ga", 0.3383, 0.6711, 0.001], ["Ga", 0.3359, 0.1666, 0.9967], ["Ga", 0.5023, 0.5042, 0.0002], ["Ga", 0.6721, 0.8367, 0.9997], ["Ga", 0.5044, 0.0091, 0.9989], ["Ga", 0.6727, 0.3343, 0.9999], ["Ga", 0.8383, 0.6712, 0.0021], ["Ga", 0.8383, 0.1711, 0.0017], ["N", 0.1709, 0.6684, 0.0132], ["N", 0.3332, 0.0027, 0.0125], ["N", 0.1724, 0.173, 0.0116], ["N", 0.3383, 0.5047, 0.0145], ["N", 0.5064, 0.8397, 0.012], ["N", 0.5038, 0.3351, 0.0109], ["N", 0.6685, 0.6689, 0.0135], ["N", 0.8368, 0.0038, 0.0135], ["N", 0.6715, 0.1703, 0.0142], ["N", 0.837, 0.5033, 0.0132], ["N", 0.0068, 0.8363, 0.0142], ["N", 0.0075, 0.3377, 0.0137], ["Ga", 0.1672, 0.6675, 0.0534], ["Ga", 0.3326, 0.0003, 0.0526], ["Ga", 0.1684, 0.1683, 0.0528], ["Ga", 0.3336, 0.5005, 0.054], ["Ga", 0.5012, 0.8349, 0.053], ["Ga", 0.5001, 0.3329, 0.0525], ["Ga", 0.6664, 0.6669, 0.0537], ["Ga", 0.8334, 0.0004, 0.0538], ["Ga", 0.6666, 0.1666, 0.0538], ["Ga", 0.8336, 0.5001, 0.0536], ["Ga", 0.002, 0.8337, 0.0538], ["Ga", 0.0016, 0.3341, 0.0537], ["N", 0.0, 0.5, 0.0668], ["N", 0.1667, 0.8333, 0.0668], ["N", 0.0, 0.0, 0.0668], ["N", 0.1667, 0.3333, 0.0668], ["N", 0.3333, 0.6667, 0.0668], ["N", 0.3333, 0.1667, 0.0668], ["N", 0.5, 0.5, 0.0668], ["N", 0.6667, 0.8333, 0.0668], ["N", 0.5, 0.0, 0.0668], ["N", 0.6667, 0.3333, 0.0668], ["N", 0.8333, 0.6667, 0.0668], ["N", 0.8333, 0.1667, 0.0668], ["Ga", 0.0, 0.5, 0.1072], ["Ga", 0.1667, 0.8333, 0.1072], ["Ga", 0.0, 0.0, 0.1072], ["Ga", 0.1667, 0.3333, 0.1072], ["Ga", 0.3333, 0.6667, 0.1072], ["Ga", 0.3333, 0.1667, 0.1072], ["Ga", 0.5, 0.5, 0.1072], ["Ga", 0.6667, 0.8333, 0.1072], ["Ga", 0.5, 0.0, 0.1072], ["Ga", 0.6667, 0.3333, 0.1072], ["Ga", 0.8333, 0.6667, 0.1072], ["Ga", 0.8333, 0.1667, 0.1072], ["N", 0.1667, 0.6667, 0.1204], ["N", 0.3333, 1.0, 0.1204], ["N", 0.1667, 0.1667, 0.1204], ["N", 0.3333, 0.5, 0.1204], ["N", 0.5, 0.8333, 0.1204], ["N", 0.5, 0.3333, 0.1204], ["N", 0.6667, 0.6667, 0.1204], ["N", 0.8333, 1.0, 0.1204], ["N", 0.6667, 0.1667, 0.1204], ["N", 0.8333, 0.5, 0.1204], ["N", 0.0, 0.8333, 0.1204], ["N", 1.0, 0.3333, 0.1204], ["Ga", 0.1667, 0.6667, 0.1607], ["Ga", 0.3333, 1.0, 0.1607], ["Ga", 0.1667, 0.1667, 0.1607], ["Ga", 0.3333, 0.5, 0.1607], ["Ga", 0.5, 0.8333, 0.1607], ["Ga", 0.5, 0.3333, 0.1607], ["Ga", 0.6667, 0.6667, 0.1607], ["Ga", 0.8333, 1.0, 0.1607], ["Ga", 0.6667, 0.1667, 0.1607], ["Ga", 0.8333, 0.5, 0.1607], ["Ga", 0.0, 0.8333, 0.1607], ["Ga", 1.0, 0.3333, 0.1607], ["N", 0.0, 0.5, 0.1739], ["N", 0.1667, 0.8333, 0.1739], ["N", 0.0, 0.0, 0.1739], ["N", 0.1667, 0.3333, 0.1739], ["N", 0.3333, 0.6667, 0.1739], ["N", 0.3333, 0.1667, 0.1739], ["N", 0.5, 0.5, 0.1739], ["N", 0.6667, 0.8333, 0.1739], ["N", 0.5, 0.0, 0.1739], ["N", 0.6667, 0.3333, 0.1739], ["N", 0.8333, 0.6667, 0.1739], ["N", 0.8333, 0.1667, 0.1739], ["Ga", 0.0, 0.5, 0.2143], ["Ga", 0.1667, 0.8333, 0.2143], ["Ga", 0.0, 0.0, 0.2143], ["Ga", 0.1667, 0.3333, 0.2143], ["Ga", 0.3333, 0.6667, 0.2143], ["Ga", 0.3333, 0.1667, 0.2143], ["Ga", 0.5, 0.5, 0.2143], ["Ga", 0.6667, 0.8333, 0.2143], ["Ga", 0.5, 0.0, 0.2143], ["Ga", 0.6667, 0.3333, 0.2143], ["Ga", 0.8333, 0.6667, 0.2143], ["Ga", 0.8333, 0.1667, 0.2143], ["N", 0.1667, 0.6667, 0.2275], ["N", 0.3333, 1.0, 0.2275], ["N", 0.1667, 0.1667, 0.2275], ["N", 0.3333, 0.5, 0.2275], ["N", 0.5, 0.8333, 0.2275], ["N", 0.5, 0.3333, 0.2275], ["N", 0.6667, 0.6667, 0.2275], ["N", 0.8333, 1.0, 0.2275], ["N", 0.6667, 0.1667, 0.2275], ["N", 0.8333, 0.5, 0.2275], ["N", 0.0, 0.8333, 0.2275], ["N", 1.0, 0.3333, 0.2275], ["H", 0.3333, 1.0, 0.2486], ["H", 0.1667, 0.1667, 0.2486], ["H", 0.3333, 0.5, 0.2486], ["H", 0.5, 0.8333, 0.2486], ["H", 0.6667, 0.6667, 0.2486], ["H", 0.6667, 0.1667, 0.2486], ["H", 0.8333, 0.5, 0.2486], ["H", 0.0, 0.8333, 0.2486], ["H", 1.0, 0.3333, 0.2486], ["O", 0.0239, 0.6747, 0.9007], ["P", 0.2223, 0.6889, 0.6882], ["O", 0.5514, 0.9733, 0.7712], ["O", 0.6803, 0.0562, 0.8761], ["O", 0.8406, 0.3236, 0.9214], ["O", 0.0128, 0.9776, 0.6168], ["O", 0.542, 0.7639, 0.7959], ["Mg", 0.321, 0.9462, 0.6459], ["O", 0.2866, 0.1483, 0.8243], ["O", 0.4161, 0.1034, 0.6751], ["P", 0.3486, 0.5271, 0.9512], ["Mg", 0.3278, 0.1579, 0.7472], ["Mg", 0.6011, 0.151, 0.9299], ["O", 0.2714, 0.5098, 0.7681], ["O", 0.4752, 0.4907, 0.7876], ["O", 0.7691, 0.2661, 0.7128], ["Mg", 0.2749, 0.6655, 0.7948], ["O", 0.9787, 0.4745, 0.9627], ["O", 0.5175, 0.2339, 0.8002], ["O", 0.3288, 0.7719, 0.7565], ["P", 0.9096, 0.9283, 0.7902], ["Mg", 0.9204, 0.4525, 0.6942], ["Mg", 0.9926, 0.7903, 0.6351], ["Mg", 0.1559, 0.533, 0.6345], ["O", 0.4598, 0.6277, 0.6594], ["O", 0.4743, 0.1117, 0.8459], ["O", 0.8526, 0.2069, 0.9639], ["Mg", 0.5849, 0.1262, 0.6977], ["O", 0.7803, 0.5561, 0.8069], ["Mg", 0.5571, 0.3645, 0.8841], ["O", 0.6172, 0.7803, 0.618], ["O", 0.7522, 0.6719, 0.7557], ["O", 0.6489, 0.5764, 0.6914], ["O", 0.1417, 0.9658, 0.6568], ["O", 0.1741, 0.8284, 0.6172], ["O", 0.0725, 0.6123, 0.7836], ["P", 0.5738, 0.9174, 0.8883], ["Mg", 0.8431, 0.1652, 0.7987], ["P", 0.3749, 0.1938, 0.6929], ["O", 0.1263, 0.3104, 0.8311], ["Mg", 0.1782, 0.2111, 0.8047], ["P", 0.1338, 0.0728, 0.6373], ["Mg", 0.9351, 0.6793, 0.7795], ["O", 0.4999, 0.0355, 0.9627], ["O", 0.2376, 0.0959, 0.709], ["O", 0.4469, 0.4858, 0.7362], ["P", 0.0267, 0.7257, 0.8701], ["Mg", 0.0741, 0.8869, 0.6994], ["O", 0.7165, 0.8408, 0.9616], ["Mg", 0.9854, 0.5099, 0.8178], ["Mg", 0.9153, 0.4441, 0.8864], ["O", 0.6354, 0.8223, 0.896], ["Mg", 0.0665, 0.8205, 0.9294], ["O", 0.8807, 0.8359, 0.9227], ["O", 0.2498, 0.2222, 0.9122], ["O", 0.2752, 0.2832, 0.7668], ["O", 0.3571, 0.6644, 0.6163], ["O", 0.6587, 0.7887, 0.7237], ["Mg", 0.3579, 0.9067, 0.8479], ["P", 0.8489, 0.8378, 0.9531], ["Mg", 0.6423, 0.4762, 0.7309], ["O", 0.486, 0.9652, 0.722], ["O", 0.1482, 0.7485, 0.7057], ["O", 0.3489, 0.5296, 0.9198], ["O", 0.2769, 0.1525, 0.6198], ["O", 0.1728, 0.8252, 0.8609], ["P", 0.5435, 0.9003, 0.8001], ["O", 0.0716, 0.3987, 0.8752], ["Mg", 0.7349, 0.5197, 0.847], ["O", 0.846, 0.571, 0.7125], ["O", 0.3518, 0.6621, 0.9622], ["O", 0.7711, 0.1311, 0.6146], ["P", 0.4836, 0.6524, 0.6291], ["O", 0.3238, 0.183, 0.959], ["Mg", 0.8189, 0.4805, 0.629], ["O", 0.6647, 0.0165, 0.816], ["O", 0.9196, 0.8621, 0.7227], ["P", 0.6572, 0.1519, 0.6284], ["P", 0.4206, 0.9272, 0.7503], ["Mg", 0.1655, 0.593, 0.7451], ["O", 0.4773, 0.5224, 0.9624], ["O", 0.8449, 0.7035, 0.9644], ["O", 0.3976, 0.8567, 0.8123], ["O", 0.9745, 0.084, 0.798], ["O", 0.255, 0.9981, 0.922], ["O", 0.1721, 0.8075, 0.961], ["Mg", 0.6876, 0.1943, 0.8487], ["P", 0.7937, 0.5984, 0.6852], ["O", 0.4774, 0.5153, 0.617], ["P", 0.4429, 0.212, 0.8278], ["O", 0.0167, 0.8877, 0.782], ["O", 0.8267, 0.3135, 0.8185], ["O", 0.725, 0.3615, 0.8726], ["O", 0.3116, 0.7887, 0.6655], ["Mg", 0.6532, 0.6567, 0.7944], ["O", 0.1022, 0.5528, 0.6728], ["O", 0.4887, 0.2583, 0.7166], ["O", 0.9816, 0.9689, 0.9642], ["O", 0.3119, 0.4744, 0.8646], ["O", 0.839, 0.2254, 0.7616], ["O", 0.2982, 0.635, 0.7068], ["O", 0.3737, 0.3083, 0.6761], ["O", 0.5083, 0.0338, 0.6177], ["O", 0.9288, 0.7843, 0.8675], ["O", 0.2119, 0.397, 0.9617], ["Mg", 0.7098, 0.3627, 0.7939], ["O", 0.9837, 0.4407, 0.7325], ["O", 0.9036, 0.738, 0.6722], ["O", 0.8189, 0.9206, 0.7631], ["O", 0.9582, 0.5847, 0.8537], ["O", 0.4492, 0.8187, 0.8698], ["O", 0.113, 0.1779, 0.652], ["O", 0.1825, 0.5575, 0.8323], ["O", 0.8066, 0.8307, 0.8112], ["Mg", 0.7725, 0.7613, 0.8885], ["P", 0.7861, 0.8086, 0.7387], ["P", 0.1733, 0.4366, 0.8494], ["O", 0.6708, 0.2928, 0.616], ["Mg", 0.4934, 0.6341, 0.704], ["Mg", 0.2089, 0.3616, 0.8989], ["P", 0.3229, 0.1566, 0.9274], ["O", 0.7127, 0.3292, 0.962], ["O", 0.988, 0.4941, 0.6157], ["Mg", 0.3522, 0.8905, 0.9408], ["P", 0.8535, 0.3385, 0.9523], ["O", 0.3475, 0.0062, 0.7585], ["O", 0.1871, 0.3867, 0.6173], ["O", 0.5092, 0.3512, 0.8441], ["P", 0.369, 0.4482, 0.7645], ["O", 0.7478, 0.39, 0.7542], ["O", 0.8332, 0.6494, 0.615], ["O", 0.6694, 0.1558, 0.6588], ["O", 0.4778, 0.2273, 0.9168], ["Mg", 0.3046, 0.348, 0.6429], ["O", 0.6269, 0.5726, 0.8787], ["Mg", 0.4803, 0.6302, 0.8811], ["O", 0.5126, 0.9521, 0.9142], ["O", 0.7889, 0.4782, 0.6671], ["P", 0.8346, 0.3262, 0.7415]]}, "definitions": "The barrier for holes is the channel's valence edge less the insulator's, and that for electrons is the insulator's conduction edge less the channel's. By our own rule, the glass's valence edge passes over one filled level for every 20 anions, which in oxides usually puts it 0.2 to 0.7 eV under the highest, and with nitrogen can put it further. Its conduction edge passes over up to as many empty levels that are spread over fewer than ten atoms.", "run_times": ["r²SCAN and HSE06 on the channel's crystal (4 atoms): 11 s on 16 vCPUs (Intel Xeon).", "melt, quench and vibrations of the glass with PET-MAD, 6 runs (117 atoms): 2,552 to 2,746 s each on 4 vCPUs (AMD EPYC).", "r²SCAN relaxation of the glass in the DFT code, 6 runs (117 atoms): 123 to 1,277 s each on 16 vCPUs (AMD EPYC, Intel Xeon).", "levels of the glass in the DFT code, once with HSE06 and twice with dielectric-dependent PBE0, 6 runs (117 atoms): 252 to 378 s each on 16 vCPUs (AMD EPYC, Intel Xeon).", "melt and quench of the insulator on the channel with PET-MAD, 10 runs (307 atoms): 865 to 2,162 s each on 16 vCPUs (AMD EPYC, Intel Xeon).", "r²SCAN relaxation of the stack in the DFT code, 10 runs (397 atoms): 474 to 1,137 s each on 16 vCPUs (Intel Xeon)."]}